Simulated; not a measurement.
{"formula": "CsSb2F7", "space_group": "C2/c", "property": "electric field gradients and quadrupole couplings", "method": {"name": "r²SCAN", "program": "dft", "known_error": "In our tests on 74 crystals, 83 quadrupole couplings of various elements lay typically 10% from the measured ones, and within 25% four times in five, though small ones can be far off."}, "notes": ["The gradients are for atoms at rest. Vzz is the tensor's principal value of largest size. A coupling is the size of eQVzz/h, for the isotope's tabulated quadrupole moment Q (Stone, IAEA, INDC(NDS)-0833, 2021). A site's number counts its element's sites in the structure's order.", "Spin–orbit coupling is left out, which can move the gradients at and beside Sb. In our tests it moved some heavy elements' by next to nothing, and Bi's in Bi₂Se₃ by over half.", "The remaining notes are on the crystal's structure and ground state.", "The gap of a halide in r²SCAN is typically 25 to 35% too narrow, by our tests."], "values": {"sites": {"Cs": {"Vzz_1e21_V_per_m2": 4.21, "asymmetry": 0.36, "isotope": "133Cs", "quadrupole_coupling_size_MHz": 0.349, "highest_NQR_line_MHz": 0.074}, "Sb": {"Vzz_1e21_V_per_m2": -35.2, "asymmetry": 0.19, "Vzz_axis": "at 51° to its shortest bond (to F)", "isotope": "121Sb", "quadrupole_coupling_size_MHz": 462, "highest_NQR_line_MHz": 138}, "F1": {"Vzz_1e21_V_per_m2": 7.55, "asymmetry": 0.57}, "F2": {"Vzz_1e21_V_per_m2": 12.0, "asymmetry": 0.18}, "F3": {"Vzz_1e21_V_per_m2": 12.4, "asymmetry": 0.01}, "F4": {"Vzz_1e21_V_per_m2": 10.3, "asymmetry": 0.16}}}, "structure": {"cell": {"a": 19.306, "b": 6.877, "c": 5.516, "beta": 90.44}, "sites": [["Cs", "4c", 0.25, 0.25, 0], ["Sb", "8f", 0.0814, 0.2324, 0.5332], ["F", "4e", 0, 0.9203, 0.25], ["F", "8f", 0.0814, 0.3799, 0.8369], ["F", "8f", 0.1316, 0.0198, 0.6961], ["F", "8f", 0.1777, 0.3317, 0.4955]], "relaxed_in": "r²SCAN", "starting_structure": "a measured one from the Crystallography Open Database"}, "ground_state": {"method": "r²SCAN", "program": "dft", "energy_above_hull_meV_per_atom": 0, "magnetic_order": "none"}, "notes_on_the_results": {"notes": ["By Löwdin's projections, Sb's p orbital along the axis of Vzz holds 0.69 electrons, and the two across it 0.42 each on average. These counts move charge from anions to cations, so they compare only between sites with like neighbours, and to about 0.03 electron. In our tests such counts followed large changes of a gradient, but not always those of about 10%."]}, "run_times": {"this_property": ["r²SCAN single point with electric field gradients (20 atoms, 120 k-points): 7 s on 16 vCPUs (AMD EPYC).", "r²SCAN single point (20 atoms, 120 k-points): 13 s on 16 vCPUs (AMD EPYC).", "Together these used 5.3 vCPU-minutes."]}}